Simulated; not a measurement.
{"formula": "CoPO4", "space_group": "P2_1/c", "property": "refractive index and optical absorption", "method": {"name": "r²SCAN+U by independent particles, moved to HSE06's gap, without excitons, local fields, phonons or spin–orbit coupling", "program": "dft", "known_error": "We have no test on magnets, and in our tests on 54 other crystals with direct gaps over 1.2 eV, it missed the refractive index measured below the gap by 3% on average."}, "notes": ["In a magnet one shift for all transitions is crude, and those within an ion's own shell, which colour many such crystals, are missing.", "The onsets share the error of HSE06's gap. In our tests on 44 magnetic insulators of 3d metals, HSE06 missed the measured gap, mostly an edge of absorption, by 0.7 eV on average, and was usually too wide.", "The remaining notes are on the crystal's structure and ground state.", "In our tests on oxides, the gap in r²SCAN with a U missed measured ones by 0.5 eV on average, and was about as often too wide as too narrow.", "r²SCAN+U can choose the wrong magnetic order, or give one to a crystal that really has none."], "caution": "The crystal's structure or ground state is in some doubt; see the notes after the results.", "structure": {"cell": {"a": 5.179, "b": 8.903, "c": 8.058, "beta": 116.86}, "sites": [["Co", "4e", 0.2178, 0.2047, 0.5179], ["P", "4e", 0.1519, 0.579, 0.7899], ["O", "4e", 0.0949, 0.6386, 0.9486], ["O", "4e", 0.2042, 0.0916, 0.3133], ["O", "4e", 0.1008, 0.1103, 0.9019], ["O", "4e", 0.425, 0.6581, 0.8002]], "relaxed_in": "r²SCAN+U (U = 2.3 eV on Co)", "starting_structure": "a calculated one from the Materials Project"}, "values": {"refractive_index_at_long_wavelengths": 1.81, "electronic_permittivity": 3.27, "refractive_index_at_589_nm": 1.9, "refractive_index_at_589_nm_by_polarisation": {"at 8° from c": 1.84, "along b": 1.88, "nearly perpendicular to the bc plane": 1.98}, "birefringence_at_long_wavelengths": 0.11, "birefringence_at_589_nm": 0.136, "abbe_number": 9.3, "onset_of_direct_absorption_at_1_per_μm_eV": 3.01, "onset_above_band_gap_eV": 0.01, "onset_of_direct_absorption_at_10_per_μm_eV": 3.36, "direct_absorption_at_589_nm_per_μm": 0, "efficiency_of_an_ideal_solar_cell_0.5_μm_thick_by_direct_absorption_percent": 4.4}, "ground_state": {"method": "r²SCAN+U", "program": "dft", "energy_above_hull_meV_per_atom": 72, "magnetic_order": "antiferromagnetic"}, "notes_on_the_results": {"notes": ["Every transition is moved up by 1.41 eV, which makes the least direct gap 3.01 eV, as in HSE06. That is also its band gap, to within 0.02 eV.", "The transition across r²SCAN+U's least direct gap is weak: its Kane energy 2|p|²/m is 0.07 eV, as a mean over polarisations. That is summed over the 2 transitions within about 0.03 eV of the lowest. No transition at that point up to 3.0 eV higher has a mean Kane energy of 1 eV.", "Some polarisation reaches 1 per μm at 3.01 eV, and at 3.13 eV all of them do, a spread of 0.13 eV. The first polarisation lies along b and the last at 58° from c, 90° apart.", "Up to 10 eV, the mean ε₂, smoothed by 0.1 eV, has peaks of 3.1 at 4.0 eV and 1.8 at 5.6 eV.", "Sunlight (AM1.5G) offers 1.8 mA/cm² above the band gap of 3.00 eV, of which a film 500 nm thick on a mirror, with no reflection at its front, absorbs 1.8. With only the radiative loss of a perfect absorber with that gap, a film's efficiency would be 4.4%.", "The remaining notes are on the crystal's structure and ground state.", "The crystal's relaxation moved far from the starting structure.", "Started from a learned potential's guess instead, DFT relaxes the crystal into another form, with space group P2_1/c and 16.09 Å³ per atom, which is 4 meV per atom lower.", "Another structure of this formula, one from the Materials Project in space group Cmcm, lies 57 meV per atom below the crystal.", "Another structure of this formula, one from the Materials Project in space group Pnma, lies 50 meV per atom below the crystal."]}, "run_times": {"this_property": ["HSE06 single point with band energies (48 atoms, 12 k-points, bands at 8 k-points, spin-polarised): 1.8 min on 32 vCPUs (Intel Xeon).", "r²SCAN+U single point with independent-particle optics (48 atoms, 60 k-points, 366 bands, k·p interpolation between the k-points, spin-polarised): 4.4 min on 16 vCPUs (Intel Xeon).", "r²SCAN+U single point with independent-particle optics (48 atoms, 60 k-points, 1 k-point for the optics, 108 empty bands, spin-polarised): 2.8 min on 16 vCPUs (Intel Xeon).", "Together these used 2.9 vCPU-hours."]}}